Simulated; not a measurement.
{"formula": "Ca2La2N3", "space_group": "C2/m", "property": "relaxed structure and formation energy", "method": {"name": "r²SCAN", "program": "dft", "known_error": "On compounds other than oxides and halides in our tests, it missed measured formation enthalpies by 0.06 eV per atom and volumes by 1.6% on average. Its competing phases and elements may have used any of our builds. Put on one zero, their energies agreed within 0.13 meV per atom in nine of ten, but about one magnetic run in fifty ended in another state."}, "notes": ["A learned potential took the relaxation's first steps, and DFT finished it. No distortion of lower symmetry was looked for, except any that an order of spins or orbitals brings, so the crystal may be unstable against one.", "A label such as N1 counts that element's sites, in the structure's order.", "The formation energy is relative to fcc Ca, double hcp La and N₂ molecules.", "Our list of phases has no other structure of this formula, so none was compared.", "Its gap is called direct or indirect in the zone of the magnetic cell, which is twice as large as the crystal's primitive cell and folds its bands.", "r²SCAN can choose the wrong magnetic order, or give one to a crystal that really has none."], "structure": {"cell": {"a": 12.469, "b": 3.709, "c": 6.281, "beta": 103.13}, "sites": [["Ca", "4i", 0.147, 0, 0.3592], ["La", "4i", 0.3768, 0, 0.1158], ["N", "2a", 0, 0, 0], ["N", "4i", 0.2487, 0, 0.7602]], "relaxed_in": "r²SCAN", "before_relaxation": {"source": "a calculated one from the Alexandria database", "space_group": "C2/m", "cell": {"a": 12.511, "b": 3.717, "c": 6.308, "beta": 103.57}, "sites": [["Ca", "4i", 0.1465, 0, 0.3572], ["La", "4i", 0.3772, 0, 0.1161], ["N", "2a", 0, 0, 0], ["N", "4i", 0.2495, 0, 0.7641]]}}, "values": {"formation_energy_eV_per_atom": -1.241, "energy_above_hull_meV_per_atom": 18, "cohesive_energy_eV_per_atom": 5.01, "band_gap_eV": 0.38, "gap_is_direct": false, "least_direct_gap_eV": 0.44, "density_g_per_cm3": 4.7, "volume_Å3_per_atom": 20.21, "magnetic_order": "antiferromagnetic", "kind_of_order_is_decided_in_this_method": true, "net_moment_μB_per_formula_unit": 0.0, "dimensions_of_bonding": 3, "is_polar": false, "nearest_neighbours_Å": {"La–N": 2.43, "Ca–N": 2.48}, "neighbours": {"Ca": "4 N (2 at 2.48, 1 at 2.55 and 1 at 2.56 Å) [CaN₄, with angles of 93, 97 and 165°]", "La": "5 N (1 at 2.43, 2 at 2.61 and 2 at 2.65 Å), 3 Ca (2 at 3.47 and 1 at 3.54 Å) and 5 La (2 at 3.67, 1 at 3.69 and 2 at 3.71 Å)", "N1": "2 Ca at 2.56 Å and 4 La at 2.61 Å", "N2": "3 La (1 at 2.43 and 2 at 2.65 Å) and 3 Ca (2 at 2.48 and 1 at 2.55 Å)"}, "shortest_distances_of_other_pairs_Å": {"Ca–Ca": 3.33}, "lowest_mixture_of_other_formulas": [{"formula": "LaN", "space_group": "I4mm", "share_of_atoms": 0.571, "formation_energy_eV_per_atom": -1.531, "structure_is_from": "our own calculations"}, {"formula": "Ca2N", "space_group": "R-3m", "share_of_atoms": 0.429, "formation_energy_eV_per_atom": -0.897, "structure_is_from": "the Materials Project"}], "energy_above_that_mixture_meV_per_atom": 18}, "notes_on_the_results": {"notes": ["The hull is built from a list of measured and predicted phases of these elements, in the same method. Most of those were relaxed by a learned potential and then loosely by DFT, which in a few left the potential's cell as it was. Unlike the crystal, the competing phases and elements weren't searched for opposed orders of spins that no one atom holds, which could lower some of them.", "Through its 4 N, Ca shares edges with 2 Ca and 3 La, and corners with 3 Ca (Ca–N–Ca 97 to 180°) and 7 La. Through its 5 N, La shares edges with 3 Ca and 5 La, and corners with 7 Ca and 2 La (La–N–La 180°).", "The LaN in the mixture lies 12 meV per atom below a measured form, which is in space group Fm-3m (COD 1537959).", "The relaxed crystal is itself among the listed phases, one from Alexandria.", "Each spin is spread over several atoms or lies between them. The spin density's absolute value adds up to 0.74 μB per formula unit, and the moments within atomic spheres, without their signs, to 0.07. The state that counts as parallel spins has a net moment of 0.94 μB per formula unit."]}, "run_times": {"relaxation_and_ground_state": ["The learned potential PET-MAD, first guess at the structure, which DFT may not use (7 atoms): 9 s on 4 vCPUs (Intel Xeon).", "r²SCAN single point, 30 runs: from 8 s (7 atoms, 120 k-points, spin-polarised, light settings) to 4.7 min (14 atoms, 320 k-points, spin-polarised) on 4 vCPUs, summing to 36 min.", "r²SCAN single point, 6 runs: from 9 s (14 atoms, 120 k-points, spin-polarised, light settings) to 19 s (7 atoms, 640 k-points, spin-polarised) on 16 vCPUs (AMD EPYC), summing to 89 s.", "r²SCAN relaxation, 3 runs (5 steps): from 10 s (7 atoms, 270 k-points) to 48 s (14 atoms, 150 k-points, spin-polarised) on 16 vCPUs, summing to 73 s.", "r²SCAN single point with band energies (14 atoms, 320 k-points, bands at 258 k-points, spin-polarised): 88 s on 16 vCPUs (Intel Xeon).", "r²SCAN single point with band energies, 2 runs (14 atoms, 320 k-points, spin-polarised): 2.7 min (bands at 52 k-points) and 4.4 min (bands at 15 k-points) on 4 vCPUs (Intel Xeon).", "Together these used 4.0 vCPU-hours."]}}